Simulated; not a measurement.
{"formula": "NaLiY2Cl8", "space_group": "Cmmm", "property": "band gap", "method": {"name": "HSE06, without phonons or spin–orbit coupling, but for the values that name the coupling", "program": "dft"}, "values": {"band_gap_eV": 5.27, "gap_type": "direct", "valence_top_at": "Γ", "conduction_bottom_at": "Γ", "least_direct_gap_eV": 5.27, "band_gap_with_spin_orbit_eV": 5.27}, "structure": {"cell": {"a": 8.591, "b": 9.021, "c": 8.028}, "sites": [["Na", "2a", 0, 0, 0], ["Li", "2d", 0, 0, 0.5], ["Y", "4l", 0, 0.5, 0.254], ["Cl", "4i", 0, 0.3079, 0], ["Cl", "4j", 0, 0.3012, 0.5], ["Cl", "8o", 0.199, 0, 0.265]], "relaxed_in": "r²SCAN+rVV10", "starting_structure": "a calculated one from the Alexandria database"}, "ground_state": {"method": "r²SCAN+rVV10", "program": "dft", "energy_above_hull_meV_per_atom": 30, "band_gap_eV": 4.34, "magnetic_order": "none"}, "notes_on_the_results": {"notes": ["Spin–orbit coupling doesn't change the gap in r²SCAN on this structure, and so is taken not to change HSE06's."], "on_the_method": {"known_error": "In our tests on ten ionic halides to which it gave 4 to 6 eV, HSE06 was 1.1 to 2.6 eV narrower than the measured band gap."}}, "run_times": {"this_property": ["HSE06 single point with band energies (12 atoms, 3×3×3 k-mesh, bands at 5 k-points): 20 s on 16 vCPUs (Intel Xeon).", "r²SCAN single point, 2 runs (12 atoms): 11 s (32 k-points) and 21 s (128 k-points) on 4 vCPUs (Intel Xeon).", "r²SCAN single point with band energies, 2 runs (12 atoms, 32 k-points): 11 s (bands at 4 k-points) and 25 s (bands at 57 k-points) on 4 vCPUs (Intel Xeon).", "r²SCAN+SOC single point with band energies (12 atoms, 32 k-points, with a search for the band edges over many further k-points): 12 s on 16 vCPUs (Intel Xeon).", "Together these used 13 vCPU-minutes.", "Of these, the runs added for a study of the band edges with spin–orbit coupling (methods run: r²SCAN, r²SCAN+SOC) used 7.7 vCPU-minutes.", "A calculation may also rest on runs that weren't added for it."]}}